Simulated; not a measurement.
{"formula": "Zr3Ta2C5", "space_group": "R-3m", "property": "Raman spectrum", "method": {"name": "harmonic modes at Γ, from force constants by perturbation theory in r²SCAN", "program": "The DFT code, with our own scripts for the modes and their symmetries", "known_error": "In our tests on 8 metals, half of 23 measured Raman lines were met within 2.1%, but three were 13 to 15% off."}, "notes": ["Only a few kinds of bond are examined in naming a mode's motion, so it may also stretch others.", "The lines' areas aren't calculated.", "The k-points can move a metal's low modes far: in our tests a denser mesh raised one by half in one metal, and made a large imaginary one real in another.", "The values leave out spin–orbit coupling."], "caution": "Some of these results are doubtful; see the notes after them.", "values": {"lines_allowed_by_symmetry": 8, "strongest_line_cm-1": null, "strongest_line_percent_of_area": null, "strongest_line_efficiency_1e-9_per_cm_per_sr": null, "total_efficiency_1e-9_per_cm_per_sr": null, "lines": [{"frequency_cm-1": 81, "symmetry": "Eg", "kinetic_energy_and_motion": "Ta 94%"}, {"frequency_cm-1": 141, "symmetry": "A1g", "kinetic_energy_and_motion": "Ta 90%"}, {"frequency_cm-1": 161, "symmetry": "Eg", "kinetic_energy_and_motion": "Zr 94%"}, {"frequency_cm-1": 289, "symmetry": "A1g", "kinetic_energy_and_motion": "Zr 91%"}, {"frequency_cm-1": 490, "symmetry": "Eg", "kinetic_energy_and_motion": "C 96%; stretches Ta–C and Zr–C"}, {"frequency_cm-1": 544, "symmetry": "A1g", "kinetic_energy_and_motion": "C 97%; stretches Zr–C and Ta–C"}, {"frequency_cm-1": 570, "symmetry": "Eg", "kinetic_energy_and_motion": "C 100%; stretches Ta–C and Zr–C"}, {"frequency_cm-1": 671, "symmetry": "A1g", "kinetic_energy_and_motion": "C 100%; stretches Zr–C and Ta–C"}], "optical_modes_by_where_symmetry_allows_them": {"Raman": "4A1g + 4Eg", "infrared": "5A2u + 5Eu"}}, "structure": {"cell": {"a": 3.25, "c": 39.999}, "sites": [["Zr", "3a", 0, 0, 0], ["Zr", "6c", 0, 0, 0.2008], ["Ta", "6c", 0, 0, 0.3995], ["C", "3b", 0, 0, 0.5], ["C", "6c", 0, 0, 0.0972], ["C", "6c", 0, 0, 0.2984]], "relaxed_in": "r²SCAN", "starting_structure": "a calculated one, made by putting other elements into a structure from the Materials Project or the Crystallography Open Database and relaxing it with the learned potential PET-OMat"}, "ground_state": {"method": "r²SCAN", "program": "dft", "energy_above_hull_meV_per_atom": 6, "magnetic_order": "none"}, "notes_on_the_results": {"notes": ["In r²SCAN the crystal has no gap, so any laser would be in resonance.", "A separate calculation of its harmonic spectrum, by frozen waves, found no imaginary mode at its own wavevectors."]}, "run_times": {"this_property": ["r²SCAN DFPT Γ-point phonons with their ground state (10 atoms, 675 k-points): 18 min on 16 vCPUs (Intel Xeon)."]}}